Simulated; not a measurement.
{"material": "amorphous Hf₆₃Si₃₇ oxide", "family": "amorphous high-κ oxides", "design": {"base": "Hf", "second": "Si", "second_percent": 37, "third": null, "third_percent": 0, "fourth": null, "fourth_percent": 0, "nitrogen": 0}, "nominal_atomic_percent": {"Hf": 21.0, "O": 66.67, "Si": 12.33}, "method": "One cell of this glass, which learned potentials quenched from the melt and DFT then relaxed. One cell's values scatter about the glass's. Springs kept the hot anions from pairing. So fast a quench leaves more disorder than a real glass has, and the composition may really crystallise or unmix. VASP then calculated the cells in r²SCAN+rVV10 at one k-point, without spin. A cell counts as relaxed if no force is over 0.15 eV/Å. A learned potential proposes how the ions follow a strain or a field, and directions in which it slides are pinned. That can leave one cell's modulus a fifth too high. The moduli are Voigt's averages, an upper bound. Neighbours are counted within 1.32 times the cation's usual distance to its three nearest anions, and their means are over the cations. The mean bond length averages each kind of bond's median. The formation energy is from the elements' crystals and molecules, whose runs had their own cutoff and k-meshes, with no correction. The electrons' responses are plain r²SCAN's. The spectrum is of independent electrons on a finer mesh, with the empty bands raised by HSE06's shift. Tauc's line is fitted where α is 30,000 to 200,000 per cm, and no gap is given where it ends well below the cells' lowest transitions. The index is at 633 nm, from ε∞ in a finite field, with that spectrum's dispersion.", "check_against_measurements": {"summary": "Against measurements on dense films and bulk glasses of oxides and oxynitrides, this method's mean error, and its root-mean-square error in a change, were: density 1% low and 5% (45 cases); Young's modulus 18% low and 21% (29 cases); index 1% high and 3% (34 cases); dielectric constant κ 3% low and 37% (76 cases); Tauc gap 13% low and 23% (31 cases, and 1 with no value). Over amorphous materials of all sorts, they were 1% high and 2% for 50 bond lengths, and 1% high and 13% for 53 coordination numbers. No formation energy or thermal conductivity was compared.", "properties": {"density": {"bar": "met", "least_change_taken_as_resolved": "12%"}, "Young's modulus": {"bar": "missed, with an error in a change of 21% (23% among films), against a bar of 11% and 64% for predicting no change", "least_change_taken_as_resolved": "26%"}, "refractive index": {"bar": "missed, with an error in a change of 4.1% among films, against a bar of 3.5% and 19% for predicting no change", "least_change_taken_as_resolved": "7%"}, "dielectric constant κ": {"bar": "missed, with an error in a change of 37% (45% among films), against a bar of 15% and 90% for predicting no change", "least_change_taken_as_resolved": "57%"}, "Tauc gap": {"bar": "missed, with an error in a change of 23%, against a bar of 9% and 39% for predicting no change", "least_change_taken_as_resolved": "26%"}, "mean bond length": {"bar": "missed, with an error in a change of 2.7% among films, against a bar of 2% and 22% for predicting no change", "least_change_taken_as_resolved": "4%"}, "mean coordination number": {"bar": "missed, with an error in a change of 13% (15% among films), against a bar of 10% and 69% for predicting no change", "least_change_taken_as_resolved": "17%"}}}, "atoms_in_the_cell": {"Hf": 21, "O": 68, "Si": 13}, "density_g_per_cm3": 6.608, "youngs_modulus_gpa": 100.179, "mean_coordination": 5.441, "mean_bond_length_angstrom": 1.987, "formation_energy_ev_per_atom": -3.387, "static_dielectric_constant": 12.974, "refractive_index": 1.865, "tauc_gap_ev": 5.726, "bulk_modulus_gpa": 85.028, "shear_modulus_gpa": 38.423, "electronic_dielectric_constant": 3.395, "hse06_gap_between_levels_at_gamma_ev": 5.252, "failures": [], "structure_from_the_learned_potential": {"cubic_cell_side_angstrom": 10.952, "positions_angstrom": {"Hf": [[1.674, 0.717, 8.501], [10.751, 9.029, 7.167], [4.788, 9.137, 8.522], [0.591, 3.969, 9.538], [7.524, 8.468, 2.479], [3.039, 10.14, 0.282], [0.237, 3.835, 3.586], [8.824, 6.65, 4.878], [5.931, 5.45, 3.262], [3.331, 7.486, 2.039], [3.599, 2.33, 1.022], [0.133, 9.386, 3.587], [7.834, 8.222, 8.477], [5.95, 6.859, 0.011], [8.303, 4.799, 9.247], [9.497, 3.507, 6.397], [6.289, 3.768, 6.106], [3.738, 2.502, 4.228], [0.509, 7.972, 10.055], [6.306, 10.351, 0.097], [8.668, 4.814, 1.384]], "O": [[10.262, 4.317, 8.028], [4.637, 0.477, 0.526], [9.969, 4.397, 10.634], [8.773, 9.714, 6.987], [2.902, 4.116, 5.556], [8.153, 6.306, 8.12], [3.248, 10.582, 9.286], [4.653, 10.309, 4.58], [10.666, 7.524, 0.897], [2.155, 8.378, 0.323], [4.779, 4.116, 7.316], [5.879, 5.013, 1.208], [3.676, 9.501, 2.287], [4.28, 1.13, 2.818], [3.836, 6.27, 0.315], [10.746, 0.346, 4.26], [3.569, 3.556, 2.535], [1.316, 5.995, 10.088], [10.264, 1.051, 1.309], [0.78, 9.848, 8.975], [7.988, 1.156, 2.924], [9.504, 3.15, 2.795], [6.185, 4.979, 9.659], [8.012, 6.108, 0.015], [1.819, 5.981, 1.668], [7.669, 3.44, 0.076], [6.046, 7.524, 9.134], [5.223, 3.935, 4.413], [3.487, 7.626, 8.278], [10.488, 5.316, 2.276], [1.324, 5.396, 4.116], [9.146, 9.825, 2.427], [6.608, 10.03, 9.141], [0.08, 2.613, 5.391], [2.28, 1.33, 4.981], [3.844, 6.171, 3.73], [7.239, 8.502, 0.514], [9.678, 7.469, 6.343], [6.887, 10.927, 5.675], [2.001, 1.083, 0.505], [4.708, 8.91, 10.744], [7.983, 0.332, 0.46], [7.235, 3.83, 2.79], [2.625, 2.466, 7.746], [0.707, 9.111, 5.431], [7.786, 3.562, 7.545], [6.206, 10.069, 2.414], [7.776, 8.586, 4.606], [6.501, 8.583, 6.888], [1.48, 7.894, 2.936], [5.504, 7.35, 2.229], [0.551, 0.411, 6.832], [5.134, 1.821, 5.657], [1.211, 2.345, 2.598], [1.227, 10.457, 2.197], [9.692, 8.363, 9.194], [2.334, 5.066, 7.955], [2.355, 3.881, 10.919], [6.987, 5.537, 5.196], [2.671, 6.713, 6.003], [7.977, 2.725, 5.091], [0.926, 7.392, 7.957], [10.12, 7.496, 3.448], [5.004, 2.88, 10.768], [4.565, 10.567, 7.119], [7.827, 6.398, 2.807], [9.783, 4.841, 5.02], [0.543, 2.023, 9.409]], "Si": [[8.113, 2.65, 3.466], [2.409, 5.492, 0.232], [2.723, 5.653, 4.815], [0.854, 1.002, 1.736], [7.502, 9.475, 5.976], [0.311, 6.823, 2.249], [5.277, 0.194, 5.836], [3.201, 3.856, 7.227], [6.135, 3.962, 10.912], [0.737, 1.059, 5.337], [8.867, 0.374, 1.775], [4.742, 10.504, 2.992], [2.363, 6.733, 7.598]]}}, "structure_relaxed_by_dft": {"cubic_cell_side_angstrom": 10.934, "positions_angstrom": {"Hf": [[1.669, 0.732, 8.537], [10.743, 9.129, 7.232], [4.93, 9.14, 8.393], [0.611, 3.903, 9.565], [7.467, 8.447, 2.472], [3.131, 10.091, 0.162], [0.203, 3.852, 3.631], [8.769, 6.637, 4.885], [5.881, 5.428, 3.247], [3.332, 7.496, 2.035], [3.602, 2.31, 1.027], [0.104, 9.352, 3.643], [8.015, 7.854, 8.149], [5.972, 6.885, 10.859], [8.314, 4.577, 9.269], [9.414, 3.478, 6.405], [6.24, 3.756, 6.13], [3.687, 2.547, 4.203], [0.491, 7.948, 10.094], [6.363, 10.335, 0.035], [8.634, 4.833, 1.389]], "O": [[10.228, 4.134, 8.073], [4.684, 0.463, 0.532], [9.954, 4.308, 10.66], [8.823, 9.838, 6.903], [2.812, 4.149, 5.53], [8.166, 5.945, 7.924], [3.29, 10.627, 9.195], [4.627, 10.287, 4.49], [10.662, 7.516, 0.961], [2.158, 8.376, 0.313], [4.699, 4.084, 7.306], [5.912, 5.065, 1.176], [3.684, 9.5, 2.195], [4.252, 1.166, 2.799], [3.841, 6.273, 0.301], [10.659, 0.312, 4.358], [3.643, 3.605, 2.492], [1.276, 5.973, 10.106], [10.301, 1.041, 1.381], [0.764, 9.86, 9.047], [7.988, 1.143, 2.912], [9.463, 3.176, 2.822], [6.169, 4.981, 9.615], [8.051, 6.066, 10.862], [1.839, 5.975, 1.676], [7.617, 3.417, 0.078], [6.236, 7.55, 9.035], [5.158, 3.974, 4.459], [3.558, 7.616, 8.272], [10.473, 5.286, 2.269], [1.275, 5.468, 4.078], [9.147, 9.778, 2.436], [6.472, 10.261, 9.057], [0.028, 2.602, 5.423], [2.249, 1.355, 5.004], [3.822, 6.177, 3.72], [7.254, 8.476, 0.508], [9.434, 7.526, 6.474], [6.849, 0.027, 5.605], [2.043, 1.0, 0.588], [4.769, 8.854, 10.645], [8.043, 0.313, 0.445], [7.156, 3.798, 2.764], [2.461, 2.55, 7.76], [0.662, 9.022, 5.488], [7.718, 3.378, 7.563], [6.211, 10.073, 2.383], [7.806, 8.617, 4.573], [6.549, 8.619, 6.82], [1.5, 7.895, 2.955], [5.504, 7.354, 2.239], [0.561, 0.386, 6.869], [5.07, 1.828, 5.606], [1.253, 2.376, 2.654], [1.249, 10.468, 2.406], [9.672, 8.293, 9.132], [2.3, 5.131, 7.943], [2.359, 3.866, 10.916], [6.966, 5.532, 5.176], [2.658, 6.759, 5.987], [7.911, 2.751, 5.068], [0.951, 7.456, 7.966], [10.135, 7.421, 3.528], [4.962, 2.899, 10.724], [4.502, 10.505, 6.995], [7.822, 6.375, 2.81], [9.766, 4.864, 5.07], [0.562, 1.964, 9.56]], "Si": [[8.061, 2.642, 3.448], [2.416, 5.483, 0.236], [2.679, 5.702, 4.795], [0.905, 0.987, 1.831], [7.548, 9.555, 5.924], [0.344, 6.783, 2.311], [5.231, 0.197, 5.746], [3.111, 3.9, 7.207], [6.087, 3.981, 10.882], [0.711, 1.061, 5.37], [8.892, 0.348, 1.786], [4.733, 10.518, 2.906], [2.383, 6.792, 7.592]]}}, "run_times": ["melt and quench on the learned potential PET-MAD-S 1.6 (with VASP's single points, to correct its pressure), 6 runs (99 to 102 atoms): 6,212 to 6,735 s each on 4 vCPUs (AMD EPYC).", "r²SCAN+rVV10 relaxation in VASP, 6 runs (99 to 102 atoms): 261 to 898 s each on 16 vCPUs (AMD EPYC, Intel Xeon).", "r²SCAN response to a field in VASP, 4 runs (99 to 102 atoms): 1,062 to 1,777 s each on 16 vCPUs (AMD EPYC).", "r²SCAN+rVV10 force constants in VASP, 4 runs (99 to 102 atoms): 595 to 859 s each on 16 vCPUs (AMD EPYC, Intel Xeon).", "r²SCAN+rVV10 elastic constants in VASP, 6 runs (99 to 102 atoms): 763 to 1,126 s each on 16 vCPUs (AMD EPYC, Intel Xeon).", "HSE06 levels in VASP, 4 runs (99 to 102 atoms): 181 to 323 s each on 16 vCPUs (AMD EPYC).", "r²SCAN optical spectrum in VASP, 4 runs (99 to 102 atoms): 579 to 737 s each on 16 vCPUs (AMD EPYC)."]}